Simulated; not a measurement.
{"formula": "Sr3P2", "space_group": "P-3m1", "property": "effective masses", "method": {"name": "r²SCAN+rVV10 without spin–orbit coupling or phonons, as the bare bands' conductivity masses, averaged over each edge's carriers at 300 K", "program": "The DFT code and BoltzTraP2 26.3.1", "known_error": "In our tests against HSE06 with spin–orbit coupling, r²SCAN's mean masses were 8% off for the electrons of 12 semiconductors and 13% off for the holes of nine, which were mostly too light."}, "notes": ["A carrier's mass is the harmonic mean over directions.", "The distance to the next band is the least at one k-point, among the states within 0.1 eV of the edge."], "caution": "The crystal's structure or ground state is in some doubt; see the notes after the results.", "structure": {"cell": {"a": 5.093, "c": 6.757}, "sites": [["Sr", "1a", 0, 0, 0], ["Sr", "2d", "1/3", "2/3", 0.3177], ["P", "2d", "1/3", "2/3", 0.7804]], "relaxed_in": "r²SCAN+rVV10", "starting_structure": "a calculated one from the Alexandria database"}, "values": {"electron_mass_mₑ": 0.51, "electron_masses_by_direction_mₑ": {"in the ab plane": 0.53, "along c": 0.47}, "electron_density_of_states_mass_mₑ": 0.79, "effective_density_of_conduction_states_at_300_K_per_cm3": 1.8e+19, "conduction_bottom_at": "K", "distance_to_the_next_conduction_band_eV": 1.52, "hole_mass_mₑ": 0.56, "hole_masses_by_direction_mₑ": {"in the ab plane": 1.8, "along c": 0.24}, "hole_density_of_states_mass_mₑ": 0.85, "effective_density_of_valence_states_at_300_K_per_cm3": 2e+19, "valence_top_at": "Γ", "distance_to_the_next_valence_band_eV": 0.9}, "ground_state": {"method": "r²SCAN+rVV10", "program": "dft", "energy_above_hull_meV_per_atom": 12, "magnetic_order": "none"}, "notes_on_the_results": {"notes": ["The remaining notes are on the crystal's structure and ground state.", "The crystal lies 12 meV per atom above another structure of this formula, one from the Materials Project in space group I-42d.", "At its size, the gap in r²SCAN+rVV10 is typically 20 to 40% too narrow, by our tests, and can be under half the real one."]}, "run_times": {"this_property": ["r²SCAN+rVV10 single point with band energies, 4 runs (5 atoms, 72 k-points): from 8 s (bands at 50 k-points) to 10 s (bands at 166 k-points) on 4 vCPUs (AMD EPYC), summing to 35 s.", "r²SCAN+rVV10 single point with band energies, 2 runs (5 atoms, 72 k-points, bands at 320 k-points): 5 to 6 s each on 16 vCPUs (AMD EPYC).", "BoltzTraP2, band interpolation and Boltzmann transport (5 atoms, 2 bands, 456 irreducible k-points): 27 s on 4 vCPUs (AMD EPYC).", "Together these used 7.1 vCPU-minutes."]}}